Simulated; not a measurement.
{"series": "on α-cristobalite SiO₂(101) with 4.9 single silanols per nm²: M(EtCp)₂ binds at O–H and loses EtCp as EtCpH", "what_changes": "the central atom M", "about": "These values are gathered from the members' own records, and the series may have further members that aren't given here. A pair of members is compared in the methods that have both. The methods disagree on it if two put it in opposite orders, each by more than any stated margin, and it's otherwise too close to tell if one is within that margin. Signs are counted likewise. A percentage is null where the mean size is within the margin. Agreement between methods doesn't show that they're right.", "quantities": [{"quantity": "the barrier from the lowest earlier minimum on the surface to the saddle, in eV", "methods_and_checks": [{"for": ["Co"], "about": "Plane-wave PAW DFT on slabs in the DFT code, with no zero-point terms. A learned potential proposed the structures, r²SCAN+rVV10 converged them, and any other method is a single point on those. This sort of step missed our check against measurements. Against 4 measured apparent activation energies, of silanes with silica's OH and of water with Al–CH₃, with zero-point terms added, r²SCAN+rVV10 was off by 0.27 eV on average (31% of their mean size), and too low in 2. On the same structures the error was 0.26 eV (30%) in HSE06-D3(BJ), 0.28 eV (33%) in rev-vdW-DF2, 0.48 eV (56%) in RPBE. Of 5 differences over 0.3 eV between those cases, r²SCAN+rVV10 had the right sign in 3, and was off by 0.45 eV (55%) on average. One reference was measured in supercritical CO₂, and one is our slope through two measured rates. No barrier of a metal precursor, or on a nitride, was checked. As a rough test of energies, one molecule's ligand exchanges in r²SCAN+rVV10 released this share of a whole cycle's measured heat, which includes the film's condensation: 72% for Al₂O₃. RPBE has no dispersion term, so can put a state that dispersion binds, as it does a large adsorbed molecule, far too high. The methods' agreement is therefore also counted without it. A value “on a cluster” is a hybrid's on the slab, corrected to the named method on a cluster that is cut from it, and so isn't independent of that hybrid's."}, {"for": ["Mn", "Ni"], "about": "Plane-wave PAW DFT on slabs in the DFT code, with no zero-point terms. A learned potential proposed the structures, r²SCAN+rVV10 converged them, and any other method is a single point on those. This sort of step missed our check against measurements. Against 4 measured apparent activation energies, of silanes with silica's OH and of water with Al–CH₃, with zero-point terms added, r²SCAN+rVV10 was off by 0.27 eV on average (31% of their mean size), and too low in 2. On the same structures the error was 0.26 eV (30%) in HSE06-D3(BJ), 0.28 eV (33%) in rev-vdW-DF2, 0.48 eV (56%) in RPBE. Of 5 differences over 0.3 eV between those cases, r²SCAN+rVV10 had the right sign in 3, and was off by 0.45 eV (55%) on average. One reference was measured in supercritical CO₂, and one is our slope through two measured rates. No barrier of a metal precursor, or on a nitride, was checked. As a rough test of energies, one molecule's ligand exchanges in r²SCAN+rVV10 released this share of a whole cycle's measured heat, which includes the film's condensation: 72% for Al₂O₃. RPBE has no dispersion term, so can put a state that dispersion binds, as it does a large adsorbed molecule, far too high. The methods' agreement is therefore also counted without it."}], "members": [{"member": "Co", "note": "Its own record lists a doubt.", "r²SCAN+rVV10": 1.27, "HSE06-D3(BJ)": 1.28, "rev-vdW-DF2": 1.33, "RPBE": 1.79, "ωB97M-V on a cluster": 1.37}, {"member": "Mn", "note": "Its value was withheld."}, {"member": "Ni", "note": "Its own record lists a doubt.", "r²SCAN+rVV10": 0.89, "HSE06-D3(BJ)": 0.95, "rev-vdW-DF2": 0.94, "RPBE": 1.37, "ωB97M-V": 1.07}], "agreement": {"margin": 0.03, "all methods but RPBE and ωB97M-V on a cluster": {"on_each_member's_sign": {"agree": 2, "disagree": 0}, "on_each_pair's_order": {"agree": 1, "disagree": 0}}, "all methods": {"on_each_member's_sign": {"agree": 2, "disagree": 0}, "on_each_pair's_order": {"agree": 1, "disagree": 0}}, "HSE06-D3(BJ) against r²SCAN+rVV10": {"on_each_member's_sign": {"agree": 2, "disagree": 0}, "on_each_pair's_order": {"agree": 1, "disagree": 0}, "mean_difference": 0.035, "mean_absolute_difference_as_percent_of_the_mean_size": 3.2, "mean_absolute_difference_in_changes_between_members_as_percent_of_their_mean_size": 13.2}, "rev-vdW-DF2 against r²SCAN+rVV10": {"on_each_member's_sign": {"agree": 2, "disagree": 0}, "on_each_pair's_order": {"agree": 1, "disagree": 0}, "mean_difference": 0.055, "mean_absolute_difference_as_percent_of_the_mean_size": 5.1, "mean_absolute_difference_in_changes_between_members_as_percent_of_their_mean_size": 2.6}, "RPBE against r²SCAN+rVV10": {"on_each_member's_sign": {"agree": 2, "disagree": 0}, "on_each_pair's_order": {"agree": 1, "disagree": 0}, "mean_difference": 0.5, "mean_absolute_difference_as_percent_of_the_mean_size": 46.3, "mean_absolute_difference_in_changes_between_members_as_percent_of_their_mean_size": 10.5}}}, {"quantity": "the largest rise on the whole way from the reactants to the products, any desorption included, in eV", "methods_and_checks": [{"for": ["Co"], "about": "Plane-wave PAW DFT on slabs in the DFT code, with no zero-point terms. A learned potential proposed the structures, r²SCAN+rVV10 converged them, and any other method is a single point on those. This sort of step missed our check against measurements. Against 4 measured apparent activation energies, of silanes with silica's OH and of water with Al–CH₃, with zero-point terms added, r²SCAN+rVV10 was off by 0.27 eV on average (31% of their mean size), and too low in 2. On the same structures the error was 0.26 eV (30%) in HSE06-D3(BJ), 0.28 eV (33%) in rev-vdW-DF2, 0.48 eV (56%) in RPBE. Of 5 differences over 0.3 eV between those cases, r²SCAN+rVV10 had the right sign in 3, and was off by 0.45 eV (55%) on average. One reference was measured in supercritical CO₂, and one is our slope through two measured rates. No barrier of a metal precursor, or on a nitride, was checked. As a rough test of energies, one molecule's ligand exchanges in r²SCAN+rVV10 released this share of a whole cycle's measured heat, which includes the film's condensation: 72% for Al₂O₃. RPBE has no dispersion term, so can put a state that dispersion binds, as it does a large adsorbed molecule, far too high. The methods' agreement is therefore also counted without it. A value “on a cluster” is a hybrid's on the slab, corrected to the named method on a cluster that is cut from it, and so isn't independent of that hybrid's."}, {"for": ["Mn", "Ni"], "about": "Plane-wave PAW DFT on slabs in the DFT code, with no zero-point terms. A learned potential proposed the structures, r²SCAN+rVV10 converged them, and any other method is a single point on those. This sort of step missed our check against measurements. Against 4 measured apparent activation energies, of silanes with silica's OH and of water with Al–CH₃, with zero-point terms added, r²SCAN+rVV10 was off by 0.27 eV on average (31% of their mean size), and too low in 2. On the same structures the error was 0.26 eV (30%) in HSE06-D3(BJ), 0.28 eV (33%) in rev-vdW-DF2, 0.48 eV (56%) in RPBE. Of 5 differences over 0.3 eV between those cases, r²SCAN+rVV10 had the right sign in 3, and was off by 0.45 eV (55%) on average. One reference was measured in supercritical CO₂, and one is our slope through two measured rates. No barrier of a metal precursor, or on a nitride, was checked. As a rough test of energies, one molecule's ligand exchanges in r²SCAN+rVV10 released this share of a whole cycle's measured heat, which includes the film's condensation: 72% for Al₂O₃. RPBE has no dispersion term, so can put a state that dispersion binds, as it does a large adsorbed molecule, far too high. The methods' agreement is therefore also counted without it."}], "members": [{"member": "Co", "note": "Its own record lists a doubt.", "r²SCAN+rVV10": 1.62, "HSE06-D3(BJ)": 1.28, "rev-vdW-DF2": 2.03, "RPBE": 2.02}, {"member": "Mn", "note": "Its value was withheld."}, {"member": "Ni", "note": "Its own record lists a doubt.", "r²SCAN+rVV10": 1.17, "HSE06-D3(BJ)": 1.04, "rev-vdW-DF2": 1.01, "RPBE": 1.72, "ωB97M-V": 1.07}], "agreement": {"margin": 0.03, "all methods but RPBE": {"on_each_member's_sign": {"agree": 2, "disagree": 0}, "on_each_pair's_order": {"agree": 1, "disagree": 0}}, "all methods": {"on_each_member's_sign": {"agree": 2, "disagree": 0}, "on_each_pair's_order": {"agree": 1, "disagree": 0}}, "HSE06-D3(BJ) against r²SCAN+rVV10": {"on_each_member's_sign": {"agree": 2, "disagree": 0}, "on_each_pair's_order": {"agree": 1, "disagree": 0}, "mean_difference": -0.235, "mean_absolute_difference_as_percent_of_the_mean_size": 16.8, "mean_absolute_difference_in_changes_between_members_as_percent_of_their_mean_size": 46.7}, "rev-vdW-DF2 against r²SCAN+rVV10": {"on_each_member's_sign": {"agree": 2, "disagree": 0}, "on_each_pair's_order": {"agree": 1, "disagree": 0}, "mean_difference": 0.125, "mean_absolute_difference_as_percent_of_the_mean_size": 20.4, "mean_absolute_difference_in_changes_between_members_as_percent_of_their_mean_size": 126.7}, "RPBE against r²SCAN+rVV10": {"on_each_member's_sign": {"agree": 2, "disagree": 0}, "on_each_pair's_order": {"agree": 1, "disagree": 0}, "mean_difference": 0.475, "mean_absolute_difference_as_percent_of_the_mean_size": 34.1, "mean_absolute_difference_in_changes_between_members_as_percent_of_their_mean_size": 33.3}}}, {"quantity": "the saddle's energy from the gas, in eV", "methods_and_checks": [{"for": ["Co"], "about": "Plane-wave PAW DFT on slabs in the DFT code, with no zero-point terms. A learned potential proposed the structures, r²SCAN+rVV10 converged them, and any other method is a single point on those. This sort of step missed our check against measurements. Against 4 measured apparent activation energies, of silanes with silica's OH and of water with Al–CH₃, with zero-point terms added, r²SCAN+rVV10 was off by 0.27 eV on average (31% of their mean size), and too low in 2. On the same structures the error was 0.26 eV (30%) in HSE06-D3(BJ), 0.28 eV (33%) in rev-vdW-DF2, 0.48 eV (56%) in RPBE. Of 5 differences over 0.3 eV between those cases, r²SCAN+rVV10 had the right sign in 3, and was off by 0.45 eV (55%) on average. One reference was measured in supercritical CO₂, and one is our slope through two measured rates. No barrier of a metal precursor, or on a nitride, was checked. As a rough test of energies, one molecule's ligand exchanges in r²SCAN+rVV10 released this share of a whole cycle's measured heat, which includes the film's condensation: 72% for Al₂O₃. RPBE has no dispersion term, so can put a state that dispersion binds, as it does a large adsorbed molecule, far too high. The methods' agreement is therefore also counted without it. A value “on a cluster” is a hybrid's on the slab, corrected to the named method on a cluster that is cut from it, and so isn't independent of that hybrid's."}, {"for": ["Mn", "Ni"], "about": "Plane-wave PAW DFT on slabs in the DFT code, with no zero-point terms. A learned potential proposed the structures, r²SCAN+rVV10 converged them, and any other method is a single point on those. This sort of step missed our check against measurements. Against 4 measured apparent activation energies, of silanes with silica's OH and of water with Al–CH₃, with zero-point terms added, r²SCAN+rVV10 was off by 0.27 eV on average (31% of their mean size), and too low in 2. On the same structures the error was 0.26 eV (30%) in HSE06-D3(BJ), 0.28 eV (33%) in rev-vdW-DF2, 0.48 eV (56%) in RPBE. Of 5 differences over 0.3 eV between those cases, r²SCAN+rVV10 had the right sign in 3, and was off by 0.45 eV (55%) on average. One reference was measured in supercritical CO₂, and one is our slope through two measured rates. No barrier of a metal precursor, or on a nitride, was checked. As a rough test of energies, one molecule's ligand exchanges in r²SCAN+rVV10 released this share of a whole cycle's measured heat, which includes the film's condensation: 72% for Al₂O₃. RPBE has no dispersion term, so can put a state that dispersion binds, as it does a large adsorbed molecule, far too high. The methods' agreement is therefore also counted without it."}], "members": [{"member": "Co", "note": "Its own record lists a doubt.", "r²SCAN+rVV10": 0.37, "HSE06-D3(BJ)": 0.32, "rev-vdW-DF2": 0.53, "RPBE": 2.02, "ωB97M-V on a cluster": 0.42}, {"member": "Mn", "note": "Its own record lists a doubt. Its largest rise ends at a product far above its lowest.", "r²SCAN+rVV10": -0.68, "HSE06-D3(BJ)": -0.78, "rev-vdW-DF2": -0.53, "RPBE": 0.92, "ωB97M-V": -0.5}, {"member": "Ni", "note": "Its own record lists a doubt.", "r²SCAN+rVV10": 0.05, "HSE06-D3(BJ)": 0.05, "rev-vdW-DF2": 0.21, "RPBE": 1.72, "ωB97M-V": 0.21}], "agreement": {"margin": 0.03, "all methods but RPBE and ωB97M-V on a cluster": {"on_each_member's_sign": {"agree": 3, "disagree": 0}, "on_each_pair's_order": {"agree": 3, "disagree": 0}}, "all methods": {"on_each_member's_sign": {"agree": 2, "disagree": 1}, "on_each_pair's_order": {"agree": 3, "disagree": 0}}, "HSE06-D3(BJ) against r²SCAN+rVV10": {"on_each_member's_sign": {"agree": 3, "disagree": 0}, "on_each_pair's_order": {"agree": 3, "disagree": 0}, "mean_difference": -0.05, "mean_absolute_difference_as_percent_of_the_mean_size": 13.6, "mean_absolute_difference_in_changes_between_members_as_percent_of_their_mean_size": 9.5}, "rev-vdW-DF2 against r²SCAN+rVV10": {"on_each_member's_sign": {"agree": 3, "disagree": 0}, "on_each_pair's_order": {"agree": 3, "disagree": 0}, "mean_difference": 0.157, "mean_absolute_difference_as_percent_of_the_mean_size": 42.7, "mean_absolute_difference_in_changes_between_members_as_percent_of_their_mean_size": 1.0}, "ωB97M-V against r²SCAN+rVV10": {"on_each_member's_sign": {"agree": 2, "disagree": 0}, "on_each_pair's_order": {"agree": 1, "disagree": 0}, "mean_difference": 0.17, "mean_absolute_difference_as_percent_of_the_mean_size": 46.6, "mean_absolute_difference_in_changes_between_members_as_percent_of_their_mean_size": 2.7}, "RPBE against r²SCAN+rVV10": {"on_each_member's_sign": {"agree": 2, "disagree": 1}, "on_each_pair's_order": {"agree": 3, "disagree": 0}, "mean_difference": 1.64, "mean_absolute_difference_as_percent_of_the_mean_size": 447.3, "mean_absolute_difference_in_changes_between_members_as_percent_of_their_mean_size": 6.7}}}, {"quantity": "the adsorption energy, in eV", "methods_and_checks": [{"for": ["Co"], "about": "Plane-wave PAW DFT on slabs in the DFT code, with no zero-point terms. A learned potential proposed the structures, r²SCAN+rVV10 converged them, and any other method is a single point on those. This sort of step missed our check against measurements. Against 4 measured apparent activation energies, of silanes with silica's OH and of water with Al–CH₃, with zero-point terms added, r²SCAN+rVV10 was off by 0.27 eV on average (31% of their mean size), and too low in 2. On the same structures the error was 0.26 eV (30%) in HSE06-D3(BJ), 0.28 eV (33%) in rev-vdW-DF2, 0.48 eV (56%) in RPBE. Of 5 differences over 0.3 eV between those cases, r²SCAN+rVV10 had the right sign in 3, and was off by 0.45 eV (55%) on average. One reference was measured in supercritical CO₂, and one is our slope through two measured rates. No barrier of a metal precursor, or on a nitride, was checked. As a rough test of energies, one molecule's ligand exchanges in r²SCAN+rVV10 released this share of a whole cycle's measured heat, which includes the film's condensation: 72% for Al₂O₃. RPBE has no dispersion term, so can put a state that dispersion binds, as it does a large adsorbed molecule, far too high. The methods' agreement is therefore also counted without it. A value “on a cluster” is a hybrid's on the slab, corrected to the named method on a cluster that is cut from it, and so isn't independent of that hybrid's."}, {"for": ["Mn", "Ni"], "about": "Plane-wave PAW DFT on slabs in the DFT code, with no zero-point terms. A learned potential proposed the structures, r²SCAN+rVV10 converged them, and any other method is a single point on those. This sort of step missed our check against measurements. Against 4 measured apparent activation energies, of silanes with silica's OH and of water with Al–CH₃, with zero-point terms added, r²SCAN+rVV10 was off by 0.27 eV on average (31% of their mean size), and too low in 2. On the same structures the error was 0.26 eV (30%) in HSE06-D3(BJ), 0.28 eV (33%) in rev-vdW-DF2, 0.48 eV (56%) in RPBE. Of 5 differences over 0.3 eV between those cases, r²SCAN+rVV10 had the right sign in 3, and was off by 0.45 eV (55%) on average. One reference was measured in supercritical CO₂, and one is our slope through two measured rates. No barrier of a metal precursor, or on a nitride, was checked. As a rough test of energies, one molecule's ligand exchanges in r²SCAN+rVV10 released this share of a whole cycle's measured heat, which includes the film's condensation: 72% for Al₂O₃. RPBE has no dispersion term, so can put a state that dispersion binds, as it does a large adsorbed molecule, far too high. The methods' agreement is therefore also counted without it."}], "members": [{"member": "Co", "note": "Its own record lists a doubt.", "r²SCAN+rVV10": -0.91, "HSE06-D3(BJ)": -0.96, "rev-vdW-DF2": -0.8, "RPBE": 0.23, "ωB97M-V on a cluster": -0.95}, {"member": "Mn", "note": "Its value was withheld."}, {"member": "Ni", "note": "Its own record lists a doubt.", "r²SCAN+rVV10": -0.84, "HSE06-D3(BJ)": -0.9, "rev-vdW-DF2": -0.73, "RPBE": 0.35, "ωB97M-V": -0.86}], "agreement": {"margin": 0.03, "all methods but RPBE and ωB97M-V on a cluster": {"on_each_member's_sign": {"agree": 2, "disagree": 0}, "on_each_pair's_order": {"agree": 1, "disagree": 0}}, "all methods": {"on_each_member's_sign": {"agree": 0, "disagree": 2}, "on_each_pair's_order": {"agree": 1, "disagree": 0}}, "HSE06-D3(BJ) against r²SCAN+rVV10": {"on_each_member's_sign": {"agree": 2, "disagree": 0}, "on_each_pair's_order": {"agree": 1, "disagree": 0}, "mean_difference": -0.055, "mean_absolute_difference_as_percent_of_the_mean_size": 6.3, "mean_absolute_difference_in_changes_between_members_as_percent_of_their_mean_size": 14.3}, "rev-vdW-DF2 against r²SCAN+rVV10": {"on_each_member's_sign": {"agree": 2, "disagree": 0}, "on_each_pair's_order": {"agree": 1, "disagree": 0}, "mean_difference": 0.11, "mean_absolute_difference_as_percent_of_the_mean_size": 12.6, "mean_absolute_difference_in_changes_between_members_as_percent_of_their_mean_size": 0.0}, "RPBE against r²SCAN+rVV10": {"on_each_member's_sign": {"agree": 0, "disagree": 2}, "on_each_pair's_order": {"agree": 1, "disagree": 0}, "mean_difference": 1.17, "mean_absolute_difference_as_percent_of_the_mean_size": 133.1, "mean_absolute_difference_in_changes_between_members_as_percent_of_their_mean_size": 71.4}}}, {"quantity": "the reaction energy, in eV", "methods_and_checks": [{"for": ["Co"], "about": "Plane-wave PAW DFT on slabs in the DFT code, with no zero-point terms. A learned potential proposed the structures, r²SCAN+rVV10 converged them, and any other method is a single point on those. This sort of step missed our check against measurements. Against 4 measured apparent activation energies, of silanes with silica's OH and of water with Al–CH₃, with zero-point terms added, r²SCAN+rVV10 was off by 0.27 eV on average (31% of their mean size), and too low in 2. On the same structures the error was 0.26 eV (30%) in HSE06-D3(BJ), 0.28 eV (33%) in rev-vdW-DF2, 0.48 eV (56%) in RPBE. Of 5 differences over 0.3 eV between those cases, r²SCAN+rVV10 had the right sign in 3, and was off by 0.45 eV (55%) on average. One reference was measured in supercritical CO₂, and one is our slope through two measured rates. No barrier of a metal precursor, or on a nitride, was checked. As a rough test of energies, one molecule's ligand exchanges in r²SCAN+rVV10 released this share of a whole cycle's measured heat, which includes the film's condensation: 72% for Al₂O₃. RPBE has no dispersion term, so can put a state that dispersion binds, as it does a large adsorbed molecule, far too high. The methods' agreement is therefore also counted without it. A value “on a cluster” is a hybrid's on the slab, corrected to the named method on a cluster that is cut from it, and so isn't independent of that hybrid's."}, {"for": ["Mn", "Ni"], "about": "Plane-wave PAW DFT on slabs in the DFT code, with no zero-point terms. A learned potential proposed the structures, r²SCAN+rVV10 converged them, and any other method is a single point on those. This sort of step missed our check against measurements. Against 4 measured apparent activation energies, of silanes with silica's OH and of water with Al–CH₃, with zero-point terms added, r²SCAN+rVV10 was off by 0.27 eV on average (31% of their mean size), and too low in 2. On the same structures the error was 0.26 eV (30%) in HSE06-D3(BJ), 0.28 eV (33%) in rev-vdW-DF2, 0.48 eV (56%) in RPBE. Of 5 differences over 0.3 eV between those cases, r²SCAN+rVV10 had the right sign in 3, and was off by 0.45 eV (55%) on average. One reference was measured in supercritical CO₂, and one is our slope through two measured rates. No barrier of a metal precursor, or on a nitride, was checked. As a rough test of energies, one molecule's ligand exchanges in r²SCAN+rVV10 released this share of a whole cycle's measured heat, which includes the film's condensation: 72% for Al₂O₃. RPBE has no dispersion term, so can put a state that dispersion binds, as it does a large adsorbed molecule, far too high. The methods' agreement is therefore also counted without it."}], "members": [{"member": "Co", "note": "Its own record lists a doubt. In RPBE another of its products lies lower.", "r²SCAN+rVV10": 0.38, "HSE06-D3(BJ)": -0.2, "rev-vdW-DF2": 1.01, "RPBE": 1.1}, {"member": "Mn", "note": "Its own record lists a doubt. Its largest rise ends at a product far above its lowest.", "r²SCAN+rVV10": -0.76, "HSE06-D3(BJ)": -0.92, "rev-vdW-DF2": -0.69, "RPBE": -0.3, "ωB97M-V": -0.81}, {"member": "Ni", "note": "Its own record lists a doubt. In rev-vdW-DF2 and RPBE another of its products lies lower.", "r²SCAN+rVV10": 0.23, "HSE06-D3(BJ)": 0.05, "rev-vdW-DF2": 0.33, "RPBE": 0.7, "ωB97M-V": 0.02}], "agreement": {"margin": 0.03, "all methods but RPBE": {"on_each_member's_sign": {"agree": 1, "disagree": 1, "too_close_to_tell": 1}, "on_each_pair's_order": {"agree": 2, "disagree": 1}}, "all methods": {"on_each_member's_sign": {"agree": 1, "disagree": 1, "too_close_to_tell": 1}, "on_each_pair's_order": {"agree": 2, "disagree": 1}}, "HSE06-D3(BJ) against r²SCAN+rVV10": {"on_each_member's_sign": {"agree": 2, "disagree": 1}, "on_each_pair's_order": {"agree": 2, "disagree": 1}, "mean_difference": -0.307, "mean_absolute_difference_as_percent_of_the_mean_size": 67.2, "mean_absolute_difference_in_changes_between_members_as_percent_of_their_mean_size": 36.8}, "rev-vdW-DF2 against r²SCAN+rVV10": {"on_each_member's_sign": {"agree": 3, "disagree": 0}, "on_each_pair's_order": {"agree": 3, "disagree": 0}, "mean_difference": 0.267, "mean_absolute_difference_as_percent_of_the_mean_size": 58.4, "mean_absolute_difference_in_changes_between_members_as_percent_of_their_mean_size": 49.1}, "ωB97M-V against r²SCAN+rVV10": {"on_each_member's_sign": {"agree": 1, "disagree": 0, "too_close_to_tell": 1}, "on_each_pair's_order": {"agree": 1, "disagree": 0}, "mean_difference": -0.13, "mean_absolute_difference_as_percent_of_the_mean_size": 26.3, "mean_absolute_difference_in_changes_between_members_as_percent_of_their_mean_size": 16.2}, "RPBE against r²SCAN+rVV10": {"on_each_member's_sign": {"agree": 3, "disagree": 0}, "on_each_pair's_order": {"agree": 3, "disagree": 0}, "mean_difference": 0.55, "mean_absolute_difference_as_percent_of_the_mean_size": 120.4, "mean_absolute_difference_in_changes_between_members_as_percent_of_their_mean_size": 22.8}}}]}